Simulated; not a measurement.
{"film": "amorphous In–Ga–Zn oxide (In:Ga:Zn = 5:1:6)", "defect": "one added H", "method": "Plane-wave PAW DFT in VASP 6.6.1, with the potentials In_d, Ga_d_GW, Zn, O and H, at 450 eV, in a periodic amorphous cell of about 72 metal atoms, made self-consistent at the one k-point (¼, ¼, ¼). Each run begins with a rough one in PBEsol, which in a charged cell gives a BRMIX warning, as it starts from neutral atoms. Every run is a single point at a structure that r²SCAN relaxed in our DFT code, in a cell that a learned potential had quenched. A defect's structure is a minimum from a search about one site. It needn't be the lowest there, nor its charge the stable one. The cell has one defect for about 100 O, and a uniform background cancels any charge. Its O are matched to the perfect film's by the least movement, which also names any vacant site, and a distance from the defect is from the nearest of that site and its H. r²SCAN and LAK are meta-GGAs, and HSE06 is a screened hybrid. A quadrupole coupling, as NMR sees it, is C_Q = eQV_zz/h, where V_zz is the largest principal value in size of the electric field gradient at the nucleus, with the atoms at rest and no spin. η is that tensor's asymmetry, from 0 to 1, and near 1 the sign of C_Q means little. Q is 2.85783 for ²H, −25.58 for ¹⁷O, 772 for ¹¹⁵In, 107 for ⁷¹Ga and 122 for ⁶⁷Zn, in mb (Pyykkö, Mol. Phys. 116, 1328, 2018), the last good to 8%. The cores are frozen, so their polarisation is left out. The atoms described are any H, any hydroxyl's O, the nearest metal to any H on metal and, where electrons are trapped, the nearby metal or pair of metals whose spheres gain most s electrons in r²SCAN. Beside an H, those must also match the metals that hold the electrons in our DFT code. If that leaves no O or no metal, the most changed one is added, which is that within 4 Å whose 1s level the defect moves most, up or down. In, Ga and Zn count as bonded to O within 2.65, 2.35 and 2.5 Å, and to H within 2.45, 2.2 and 2.25, and H to O within 1.3.", "film's_making": "The film is modelled by 7 cubic, periodic and stoichiometric cells of 162 atoms, with no surface and no hydrogen of their own. A learned potential cooled each from a melt, at 10 K/ps from 1,900 to 700 K, at no pressure. 1 more of this film's cells was dropped for beginning to crystallise. r²SCAN relaxed the cells to zero pressure, though a cube keeps a shear stress of about 1 GPa, and aged them: it put a vacancy (neutral, and +2) or a proton at each O, or a hydride beside each metal atom, relaxed, undid that and relaxed again, and kept any form that was over 0.04 eV lower with no O–O or metal–metal bond. A wider search can still find lower ones. A sputtered or ALD film isn't made so, and its structure may differ.", "known_errors": "Against PySCF's r²SCAN with all electrons in 11 small molecules, the gradients at In, Ga and Zn were on average 10 to 12% too small with the usual potentials, and 2 to 4% with semicore ones, which free the next s and p shells. With either they were about 4% too small at O, and 3% too large at H. In four cells of amorphous InGaZnO₄, semicore potentials raised In's by 10%, Ga's by 9% and Zn's by 4%. No value here is corrected for that. In five defects' cells with the usual potentials, a cutoff of 600 eV or four k-points moved an element's in r²SCAN by under 1% on average. No larger cell was tried, and no second code has repeated a film.", "lab_check": "Against seven measured couplings of Zn, Ga and O in crystalline oxides and hydroxides, r²SCAN's median miss was 20%, which misses our bar of 15%, LAK's 20% and HSE06's 18%. r²SCAN's were 20 to 26% too small at three Ga, 43% at the one Zn, and up to 17% too large at three O. With semicore potentials, which we tried afterwards, its median miss was 18%. We found none at In or H, or in a film.", "series": "Quadrupole couplings: added H atoms in amorphous In–Ga–Zn oxide (In:Ga:Zn = 5:1:6)", "cell": {"name": "cell 3, site 79", "atoms_with_no_defect": "In30 Ga6 Zn36 O90", "side_Å": 12.78, "film's_density_g/cm³": 6.14}, "charge": "−1", "hydrogen_is": "H on metal", "atoms_within_4_Å_of_the_defect_or_described_below,_by_their_numbers_in_this_cell,_xyz_in_Å": "H 162: 0.00 0.00 0.00; Zn 62: -1.51 -0.51 0.46; In 8: 0.98 1.77 0.17; O 117: 2.43 0.61 -0.66; O 134: -0.46 1.92 -1.72; In 16: 2.05 -1.46 -0.74; O 90: -1.19 -1.00 2.30; O 86: 0.46 -2.77 0.14; O 79: 0.35 1.71 2.25; O 114: 0.55 -1.37 -2.44; O 96: -2.80 0.93 0.44; Zn 58: 0.00 0.51 -2.95; O 99: -2.06 -2.03 -0.80; Ga 30: -0.48 -2.66 -1.50; Zn 39: 0.22 -0.04 3.12; Zn 69: -2.30 2.18 -1.06; Zn 61: -0.47 -2.78 1.98; O 123: 3.00 -1.44 1.16; O 146: 0.63 3.75 0.41", "about_this_form": ["This form came from a search for H on metal, which usually isn't the lowest at this charge: in r²SCAN a hydroxyl beside a metal–metal bond is often lower."], "nuclei": [{"nucleus": "²H of atom 162", "is": "an H on metal", "neighbours_(and_how_many_O_each_metal_has)": "Zn at 1.66 Å (3 O), In at 2.03 Å (4 O); nearest O at 2.59 and 2.62 Å", "C_Q_MHz": {"r²SCAN": 0.057, "LAK": 0.058, "HSE06": 0.059}, "η": {"r²SCAN": 0.35, "LAK": 0.36, "HSE06": 0.35}}, {"nucleus": "¹⁷O of atom 123", "is": "the most changed O within 4 Å", "neighbours_(and_how_many_O_each_metal_has)": "Zn at 2.00 Å (4 O), In at 2.08 Å (5 O), Zn at 2.10 Å (4 O), In at 2.13 Å (6 O)", "from_the_defect_Å": 3.52, "in_the_perfect_film": "In at 2.04 Å (5 O), Zn at 2.06 Å (5 O), In at 2.09 Å (6 O), Zn at 2.29 Å (5 O)", "moved_from_there_Å": 0.15, "in_the_perfect_film_in_r²SCAN": {"C_Q_MHz": 3.85, "η": 0.87}, "C_Q_MHz": {"r²SCAN": 3.28, "LAK": 3.08, "HSE06": 3.45}, "η": {"r²SCAN": 0.47, "LAK": 0.46, "HSE06": 0.48}}, {"nucleus": "⁶⁷Zn of atom 62", "is": "the nearest metal to an H on metal", "neighbours": "O at 1.93, 1.94 and 2.05 Å; H at 1.66 Å; nearest metal Zn at 2.92 Å", "from_the_defect_Å": 1.66, "in_the_perfect_film": "O at 1.87, 1.94, 2.05 and 2.11 Å; nearest metal Zn at 2.82 Å", "moved_from_there_Å": 0.74, "in_the_perfect_film_in_r²SCAN": {"C_Q_MHz": -20.6, "η": 0.61}, "C_Q_MHz": {"r²SCAN": 9.2, "LAK": 9.2, "HSE06": 9.4}, "η": {"r²SCAN": 0.53, "LAK": 0.52, "HSE06": 0.53}}], "other_atoms_within_4_Å": {"columns": "the atom (and its neighbours), its distance from the defect in Å, C_Q in MHz in the perfect film in r²SCAN, the same here in r²SCAN, LAK and HSE06, and η here in r²SCAN", "rows": ["In 8 (4 O and 1 H, was 4 O) 2.03 -461 -393 -388 -414 0.44", "O 117 (In2Zn) 2.59 5.13 3.04 2.83 3.20 0.94", "O 134 (InZn3, was Zn3) 2.62 2.57 -1.57 1.55 -1.60 0.88", "In 16 (6 O) 2.62 178 184 184 193 0.63", "O 90 (GaZn3, was Zn3) 2.78 -2.54 1.63 1.58 1.64 0.77", "O 86 (InGaZn2) 2.82 -3.99 -2.96 -2.86 -3.04 0.44", "O 79 (In2Zn2) 2.84 3.27 3.11 2.86 3.29 0.91", "O 114 (In2GaZn) 2.85 -3.10 -2.72 -2.53 -2.88 0.56", "O 96 (InGaZn2) 2.98 3.28 3.76 3.55 3.89 0.62", "Zn 58 (4 O) 3.00 -21.5 -17.2 -17.4 -17.9 0.86", "O 99 (GaZn3) 3.00 -3.48 -2.98 -2.85 -3.10 0.40", "Ga 30 (4 O) 3.09 -11.0 -15.0 -15.1 -15.8 0.33", "Zn 39 (4 O) 3.13 -19.8 31.8 32.2 32.2 0.63", "Zn 69 (4 O) 3.35 42.6 21.8 22.2 22.4 0.78", "Zn 61 (4 O) 3.44 21.9 -16.9 -17.1 -17.6 0.69", "O 146 (In2Zn) 3.83 5.42 5.69 5.30 5.97 0.13"]}, "run_times": ["r²SCAN ground state, with core levels and field gradients, in VASP, 2 runs (162 to 163 atoms): 588 to 776 s each on 16 vCPUs (AMD EPYC).", "LAK ground state, with core levels and field gradients, in VASP (163 atoms): 914 s on 16 vCPUs (Intel Xeon).", "HSE06 ground state, with core levels and field gradients, in VASP (163 atoms): 2,833 s on 16 vCPUs (Intel Xeon)."]}